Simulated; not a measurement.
{"formula": "LiNi6Si6", "space_group": "P6/mmm", "property": "orbital make-up of the electronic states", "method": {"name": "r²SCAN, with Löwdin's projections of the states", "program": "our DFT code", "known_error": "In our tests on 61 crystals, our DFT code and VASP agreed within 0.05 eV on a centre and 1 point on a share nine times in ten, but another choice of orbitals often changes a share by 10 to 60% of itself, and typically moves a centre by 0.1 eV, or by 0.3 for an early metal's d and 0.7 for a metal's p."}, "notes": ["Our DFT code projects the states on free atoms' orbitals, made orthogonal by Löwdin's method, and our own script averages over energy, so counts and shares are approximate.", "A shell's centre is the mean energy of the middle 80% of its filled states, over all its element's atoms, and its marks are the means around their 10% and 90% points. Its count includes its share of the bonds, so a formally empty shell has one too.", "Energies are from the Fermi level, and states are counted down to −12 eV, or −17 for Si 3p. A shell may have gaps between its marks, so its centre is a mean and needn't be a level. Weight in a distant band can pull a mark far out, and the centre too.", "Densities of states are of both spins, and are converged to about 5%, except beside narrow peaks and in dips. Those at the Fermi level are averaged over about 0.1 eV, so beside a steep edge they take in its tail.", "The rest of the states lies in shells that aren't named, such as most elements' outer s, or in no orbital, as between the atoms. Most metals' empty p shells aren't projected on, so their neighbours' counts and shares take in part of that weight."], "structure": {"cell": {"a": 8.374, "c": 7.529}, "sites": [["Li", "1a", 0, 0, 0], ["Li", "2d", "1/3", "2/3", 0.5], ["Ni", "6i", 0.5, 0, 0.2449], ["Ni", "12o", 0.1668, 0.3336, 0.252], ["Si", "2e", 0, 0, 0.3435], ["Si", "4h", "1/3", "2/3", 0.1568], ["Si", "6j", 0.3305, 0, 0], ["Si", "6k", 0.3367, 0, 0.5]], "relaxed_in": "r²SCAN", "starting_structure": "a measured one from the Crystallography Open Database"}, "values": {"filled_shells": {"Ni 3d": {"electrons_per_atom": 8.9, "centre_eV": -2.85, "lower_mark_eV": -5.0, "upper_mark_eV": -1.2}, "Si 3p": {"electrons_per_atom": 3.0, "centre_eV": -4.75, "lower_mark_eV": -9.2, "upper_mark_eV": -1.3}}, "states_at_the_fermi_level_per_eV_per_atom": 0.22, "mean_states_per_eV_per_atom_in_ranges_from_the_fermi_level": {"−1.5 to 0 eV": 0.49, "−0.3 to 0 eV": 0.26, "0 to 0.3 eV": 0.26, "0 to 1.5 eV": 0.28}, "shares_at_the_fermi_level_percent": {"Ni 3d": 54, "Si 3p": 34, "the rest": 11}, "states_at_the_fermi_level_per_eV_per_atom_of_its_element": {"Ni 3d": 0.26, "Si 3p": 0.16}}, "ground_state": {"method": "r²SCAN", "program": "our DFT code", "energy_above_hull_meV_per_atom": 8, "magnetic_order": "none"}, "notes_on_the_results": {"notes": ["Within 1.5 eV of the Fermi level the density of states, per eV and atom and averaged over about 0.1 eV, is highest (1.05) at the lower end of that range. Within 1.5 eV of the Fermi level it is lowest (0.17) at +1.10 eV."]}, "run_times": {"this_property": ["Our DFT code, r²SCAN single point with density of states (39 atoms, 5×5×5 k-mesh, 9×9×9 k-mesh for the density of states): 46 s on 16 vCPUs (AMD EPYC)."]}}